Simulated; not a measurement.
{"formula": "LiAlO2", "space_group": "P4_12_12", "property": "spin–orbit splittings at the band edges", "method": {"name": "r²SCAN with spin–orbit coupling", "program": "dft", "known_error": "In our tests on 11 semiconductors with no atom heavier than tellurium, r²SCAN's split-off energies were typically 5% under the measured ones (in Carrier and Wei, arXiv:cond-mat/0403409), while its gaps are usually too narrow, and its spin splittings have had only one test against measurement (Sakano et al., arXiv:1205.3005)."}, "notes": ["The bands, and so the gap, were made self-consistent with spin–orbit coupling, with no atom moved.", "The remaining notes are on the crystal's structure and ground state.", "A real form can lie above another if it is made at high pressure or temperature. DFT can also misrank two forms, as r²SCAN puts rutile above anatase, and hcp Co above bcc.", "The gap in r²SCAN is typically 20 to 30% too narrow, by our tests."], "structure": {"cell": {"a": 5.161, "c": 6.244}, "sites": [["Li", "4a", 0.1864, 0.1864, 0], ["Al", "4a", 0.8245, 0.8245, 0], ["O", "8b", 0.1646, 0.792, 0.9786]], "relaxed_in": "r²SCAN", "starting_structure": "a measured one from the Crystallography Open Database"}, "values": {"r²SCAN_gap_without_the_coupling_eV": 5.5, "r²SCAN_gap_with_the_coupling_eV": 5.5, "valence_top_at": "Γ", "conduction_bottom_at": "Γ", "valence_spin_splitting_meV": 0, "valence_spin_splitting_coefficient_α_eV_Å": "under 0.05", "conduction_spin_splitting_meV": 0, "conduction_spin_splitting_coefficient_α_eV_Å": "under 0.05"}, "ground_state": {"method": "r²SCAN", "program": "dft", "energy_above_hull_meV_per_atom": 11, "magnetic_order": "none"}, "notes_on_the_results": {"notes": ["Without the coupling, neither edge is a threefold level that lies clear of the other bands, so no split-off energy is given.", "Spins at the valence edge: the band's two branches lie within 1 meV of each other. Near Γ they have no splitting that is linear in k, or one with a coefficient under 0.05 eV Å.", "Spins at the conduction edge: the band's two branches lie within 1 meV of each other. Near Γ they have no splitting that is linear in k, or one with a coefficient under 0.05 eV Å.", "The remaining notes are on the crystal's structure and ground state.", "The crystal lies 11 meV per atom above another structure of this formula, a measured one (COD 9009880) in space group R-3m."]}, "run_times": {"this_property": ["r²SCAN+SOC single point with band energies (16 atoms, 64 k-points, with a search for the band edges over many further k-points): 18 s on 16 vCPUs (AMD EPYC)."]}}